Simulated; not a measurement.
{"formula": "CuInSeS", "space_group": "Cc", "property": "point defect", "of": {"defect": "Se on S's site"}, "method": {"name": "DD-RSH-CAM supercell at one k-point, with the atoms held where r²SCAN left them after a search in PBEsol, and corrected for its size", "program": "VASP 6.6.1, with our DFT code for the band gap and the permittivities, and pydefect 0.10.1 for the correction"}, "notes": ["Charges from +2 to −2 were calculated, in a supercell of 48 atoms whose images lie 10.6 Å apart. There, at one mean-value k-point, away from Γ, VASP relaxed 15 defect structures with PBEsol, and then, with r²SCAN, the best at each charge that the defect held. A relaxation stops, often at its first step in the second functional, once it is predicted to gain under 4 meV more in the first or 8 meV in the second, and that gain is counted. One that runs out of steps may have up to 50 meV left. The size correction (after Kumagai and Oba) uses a static permittivity of 11.5 to 12.0 by axis, from our DFT code's perturbation theory with r²SCAN. That functional gives this crystal a direct gap of only 0.25 eV, so the permittivity is a rough one, from a coarse k-mesh that avoids the points of high symmetry.", "An electron that might trap itself beside it wasn't sought. Only the nearest neighbours are listed, so longer bonds may be left out.", "The remaining notes are on the crystal's structure and ground state.", "r²SCAN puts Cu's and Ag's filled d levels too high, so such a compound's gap is typically 0.6 to 1.1 eV too narrow, and can close."], "caution": "Some of these results are doubtful; see the notes after them.", "values": {"host_band_gap_eV": 1.38, "stable_charges": [0], "transition_levels": []}, "structure": {"cell": {"a": 8.006, "b": 8.007, "c": 6.958, "beta": 125.06}, "sites": [["Cu", "4a", 0, 0.1088, 0], ["In", "4a", 0.0193, 0.3709, 0.4992], ["Se", "4a", 0.3713, 0.1419, 0.2489], ["S", "4a", 0.401, 0.3873, 0.7497]], "relaxed_in": "r²SCAN", "starting_structure": "a calculated one from the Open Quantum Materials Database"}, "ground_state": {"method": "r²SCAN", "program": "our DFT code", "energy_above_hull_meV_per_atom": 2, "magnetic_order": "none"}, "notes_on_the_results": {"notes": ["Those differ slightly, which adds to the error of any difference between the runs, and can by itself fail a check.", "VASP then ran DD-RSH-CAM on one of the defect's structures and on the perfect cell, with the atoms held. Those are the states that were stable in r²SCAN or might become so, and the hybrid hasn't tested any other charge. The valence-band top is the perfect cell's highest level, moved by r²SCAN's step from its k-point to the true top, and the gap of 1.4 eV is DD-RSH-CAM's by our DFT code. DD-RSH-CAM's share of exact exchange falls from 100% at short range to 10% at long range, which is the inverse of the crystal's electronic permittivity, and is half way between at 0.4 Å. In our tests DD-RSH-CAM gives Cu₂O its measured gap, but makes those of CuCl, CuBr and CuI 0.5 to 0.8 eV too wide.", "The defect is neutral at every Fermi level, with no level found in the gap. No positive state was found to be stable in the gap. No negative state was found to be stable in the gap.", "Counting from the valence-band top, the study from r²SCAN's energies, in HSE06's gap of 1.0 eV, has no level in the gap.", "At a charge of 0, it has 2 Cu at 2.42 Å and 2 In at 2.59 Å, where S had 2 Cu at 2.29 Å and 2 In at 2.51 Å."], "on_the_method": {"known_error": "This sort of defect wasn't checked systematically, but donors' levels deeper than 0.1 eV were 0.4 eV from measured ones on average, and anion vacancies' 0.2 eV."}}, "run_times": {"this_property": ["Our DFT code, r²SCAN DFPT permittivity and Born charges with their ground state (8 atoms, 200 k-points, 847-point k-mesh for the density and further k-points of its own for the field's response): 1.8 min on 16 vCPUs (AMD EPYC).", "Our DFT code, RPA@r²SCAN dielectric matrix at one q-point with its ground state (8 atoms, 4 k-points, 762 empty bands, 150 eV screening cutoff): 23 s on 16 vCPUs (Intel Xeon).", "Our DFT code, DD-RSH-CAM single point (8 atoms, 75 k-points): 2.2 min on 16 vCPUs (AMD EPYC).", "Our DFT code, DD-RSH-CAM's screened stand-in single point with band energies (8 atoms, 75 k-points, bands at 1 k-point): 1.9 min on 16 vCPUs (Intel Xeon).", "Our DFT code, r²SCAN single point (8 atoms, 60 k-points): 11 s on 4 vCPUs (AMD EPYC).", "Our DFT code, HSE06 single point with band energies (8 atoms, 75 k-points, bands at 1 k-point): 77 s on 16 vCPUs (AMD EPYC).", "Our DFT code, r²SCAN single point with band energies (8 atoms, 5×5×5 k-mesh, bands at 4 k-points): 16 s on 4 vCPUs (AMD EPYC).", "Our DFT code, r²SCAN DFPT permittivity and Born charges with their ground state (8 atoms, 48 k-points): 2.9 min on 16 vCPUs (AMD EPYC).", "Our DFT code, r²SCAN DFPT Γ-point phonons with their ground state (8 atoms, 48 k-points): 13 min on 16 vCPUs (AMD EPYC).", "pydefect, finite-size charge corrections, 12 runs: 2 to 4 s each on 4 vCPUs, summing to 27 s.", "Its runs, timed or not, include those on the perfect crystal, and the semilocal search for the defect's structures."]}}